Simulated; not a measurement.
{"formula": "PdAu", "space_group": "Pmma", "property": "relaxed structure and formation energy", "method": {"name": "r²SCAN", "program": "dft", "known_error": "On alloys and other crystals with few anions or none in our tests, it missed measured formation enthalpies by 0.05 eV per atom and volumes by 1.5% on average. Its competing phases and elements may have used any of our builds. Put on one zero, their energies agreed within 0.13 meV per atom in nine of ten, but about one magnetic run in fifty ended in another state."}, "notes": ["A learned potential took the relaxation's first steps, and DFT finished it. No distortion of lower symmetry was looked for, except any that an order of spins or orbitals brings, so the crystal may be unstable against one.", "The values with spin–orbit coupling rest on a further run, with no atom moved. All the others leave it out.", "The hull is built from a list of measured and predicted phases of these elements, in the same method. Most of those were relaxed by a learned potential and then loosely by DFT, which in a few left the potential's cell as it was.", "In our tests the cohesive energies of 22 transition metals missed by 0.4 eV per atom on average, and a compound carries its elements' errors in proportion.", "The states at the Fermi level are averaged over about 0.1 eV.", "The formation energy is relative to fcc Pd (ferromagnetic in r²SCAN, unlike the real metal; the moments lower that metal by about 10 meV per Pd atom) and fcc Au."], "caution": "Some of these results are doubtful; see the notes after them.", "structure": {"cell": {"a": 4.71, "b": 2.846, "c": 4.844}, "sites": [["Pd", "2e", 0.25, 0, 0.1764], ["Au", "2f", 0.25, 0.5, 0.6795]], "relaxed_in": "r²SCAN", "before_relaxation": {"source": "a calculated one from the Alexandria database", "space_group": "Pmma", "cell": {"a": 4.755, "b": 2.857, "c": 4.919}, "sites": [["Pd", "2e", 0.25, 0, 0.175], ["Au", "2f", 0.25, 0.5, 0.6781]]}}, "values": {"formation_energy_eV_per_atom": -0.083, "energy_above_hull_meV_per_atom": 28, "cohesive_energy_eV_per_atom": 3.84, "band_gap_eV": 0.0, "states_at_fermi_level_per_eV_per_atom": 0.56, "unenhanced_sommerfeld_coefficient_mJ_per_K2_per_mol_of_atoms": 1.32, "density_g_per_cm3": 15.52, "volume_Å3_per_atom": 16.23, "magnetic_order": "none", "formation_energy_with_spin_orbit_eV_per_atom": -0.093, "band_gap_with_spin_orbit_eV": 0.0, "states_at_fermi_level_with_spin_orbit_per_eV_per_atom": 0.58, "dimensions_of_bonding": 3, "is_polar": false, "nearest_neighbours_Å": {"Pd–Au": 2.8}, "neighbours": {"Pd": "8 Au (2 at 2.80, 2 at 2.82 and 4 at 2.84 Å) and 4 Pd (2 at 2.85 and 2 at 2.91 Å) [anticuboctahedron]", "Au": "8 Pd (2 at 2.80, 2 at 2.82 and 4 at 2.84 Å) and 4 Au (2 at 2.85 and 2 at 2.93 Å) [anticuboctahedron]"}, "lowest_mixture_of_other_formulas": [{"formula": "Pd5Au4", "space_group": "C2/m", "share_of_atoms": 0.562, "formation_energy_eV_per_atom": -0.093, "structure_is_from": "Alexandria"}, {"formula": "Pd3Au4", "space_group": "C2/m", "share_of_atoms": 0.438, "formation_energy_eV_per_atom": -0.109, "structure_is_from": "our own calculations"}], "energy_above_that_mixture_meV_per_atom": 17}, "notes_on_the_results": {"notes": ["The crystal lies 28 meV per atom above another structure of this formula, one from our own calculations in space group I4_1/amd. That structure has a formation energy of −0.111 eV per atom and 16.2 Å³ per atom, and is listed with 4 atoms in its primitive cell. On its own mesh of k-points, that structure's gap is zero in r²SCAN.", "No lower state came from starting with parallel spins. The first, coarse run had moments, which died in the relaxation."]}, "run_times": {"relaxation_and_ground_state": ["The learned potential PET-MAD, first guess at the structure, which DFT may not use (4 atoms): 11 s on 4 vCPUs (AMD EPYC).", "r²SCAN single point, 4 runs (4 atoms): from 6 s (504 k-points, light settings) to 10 s (504 k-points, spin-polarised, light settings) on 4 vCPUs (AMD EPYC), summing to 32 s.", "r²SCAN relaxation, 3 runs (4 atoms): from 12 s (576 k-points, spin-polarised, 7 steps) to 17 s (3,200 k-points, 6 steps) on 16 vCPUs (AMD EPYC), summing to 41 s.", "r²SCAN single point with band energies (4 atoms, 648 k-points, bands at 525 k-points): 14 s on 4 vCPUs (AMD EPYC).", "r²SCAN single point with density of states (4 atoms, 2,400 k-points): 28 s on 4 vCPUs (AMD EPYC).", "r²SCAN+SOC single point with density of states (4 atoms, 2,400 k-points): 28 s on 16 vCPUs (AMD EPYC).", "Together these used 24 vCPU-minutes."]}}